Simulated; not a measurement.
{"formula": "GeSe", "space_group": "Fm-3m", "property": "band gap", "method": {"name": "HSE06, without phonons or spin–orbit coupling, but for the values that name the coupling", "program": "dft"}, "notes": ["The change that spin–orbit coupling makes to the gap is from HSE06 made self-consistent with it.", "The remaining notes are on the crystal's structure and ground state.", "A real form can lie above another if it is made at high pressure or temperature. DFT can also misrank two forms, as r²SCAN puts rutile above anatase, and hcp Co above bcc."], "caution": "Some of these results are doubtful; see the notes after them.", "values": {"band_gap_eV": 0.15, "gap_type": "direct", "valence_top_at": "L", "conduction_bottom_at": "L", "least_direct_gap_eV": 0.15, "band_gap_with_spin_orbit_eV": 0.12, "least_direct_gap_with_spin_orbit_eV": 0.12}, "measured": ["Measured on GeSe (Pnma): band gap 1.0 eV (single crystal, optical absorption).", "Measured on GeSe (orthorhombic): band gap 1.2 eV (approximate value).", "Measured on GeSe (Pnma): band gap 1.2 eV (optical).", "Measured on GeSe (Pnma): smallest direct gap 1.15 eV (single crystal, room-temperature absorption)."], "structure": {"cell": {"a": 5.619}, "sites": [["Ge", "4a", 0, 0, 0], ["Se", "4b", 0.5, 0.5, 0.5]], "relaxed_in": "r²SCAN", "starting_structure": "a calculated one from the Materials Project"}, "ground_state": {"method": "r²SCAN", "program": "dft", "energy_above_hull_meV_per_atom": 100, "band_gap_eV": 0.0, "magnetic_order": "none"}, "notes_on_the_results": {"notes": ["In so narrow a gap the coupling may have inverted the bands, which this calculation doesn't check.", "The remaining notes are on the crystal's structure and ground state.", "Another structure of this formula, one from Alexandria in space group R-3m, whose strongest bonds, judged by their lengths, form layers, lies 97 meV per atom below the crystal.", "The ground state's bands, in r²SCAN, touch or overlap only slightly, and that functional can close a real gap."], "on_the_method": {"known_error": "In our tests on 27 semiconductors to which it gave under 1 eV, HSE06 missed the measured gap by 0.2 eV on average."}}, "run_times": {"this_property": ["HSE06 single point with band energies, 4 runs (2 atoms, 7×7×7 k-mesh): from 12 s (bands at 2 k-points) to 15 s (bands at 3 k-points) on 16 vCPUs (AMD EPYC), summing to 53 s.", "r²SCAN+SOC single point with band energies (2 atoms, 7×7×7 k-mesh, with a search for the band edges): 12 s on 4 vCPUs (Intel Xeon).", "HSE06+SOC single point with band energies, 4 runs (2 atoms, 7×7×7 k-mesh): from 36 s (bands at 1 k-point) to 83 s (bands at 3 k-points) on 16 vCPUs, summing to 4.0 min.", "Together these used 78 vCPU-minutes."]}}